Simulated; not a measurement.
{"formula": "Y2TiAlN", "space_group": "P4/mmm", "property": "magnetic ground state among collinear orders", "method": {"name": "r²SCAN", "program": "dft", "known_error": "On metals with no moment on V to Ni or in an f shell in our tests, it told rightly whether a magnet has a net moment or is an antiferromagnet in 4 of 7, gave moments to 7 of 18 that have no magnetic order, and made weak magnets' moments several times too large. Its competing phases and elements may have used any of our builds. Put on one zero, their energies agreed within 0.13 meV per atom in nine of ten, but about one magnetic run in fifty ended in another state."}, "notes": ["The moments are spins alone, and a site's is that within a sphere whose radius is about 0.4 of its atom's shortest bond.", "r²SCAN can give a metal moments that are too large, or that the real one lacks, and can choose the wrong order."], "caution": "Some of these results are doubtful; see the notes after them.", "values": {"magnetic_order": "ferromagnetic", "kind_of_order_is_decided_in_this_method": true, "net_moment_μB_per_formula_unit": 1.76, "magnetisation_T": 0.21, "site_moments_μB": {"Y": 0.07, "Ti": 0.8, "Al": -0.08, "N": -0.08}, "spin_polarisation_at_fermi_level_percent": -1, "list_of_orders": [{"order": "parallel spins", "energy_meV_per_magnetic_atom": 0}, {"order": "spins opposed in none of the Ti–Ti pairs at 4.08 Å and 1/4 at 4.87 Å", "energy_meV_per_magnetic_atom": 32}, {"order": "spins opposed in none of the Ti–Ti pairs at 4.08 Å and all at 4.87 Å (0.6 μB on Ti)", "energy_meV_per_magnetic_atom": 55}, {"order": "spins opposed in none of the Ti–Ti pairs at 4.08 Å and half at 4.87 Å", "energy_meV_per_magnetic_atom": 57}, {"order": "spins opposed in all of the Ti–Ti pairs at 4.08 Å and all at 4.87 Å (0.6 μB on Ti)", "energy_meV_per_magnetic_atom": 79}]}, "structure": {"cell": {"a": 4.874, "c": 4.084}, "sites": [["Y", "2e", 0, 0.5, 0.5], ["Ti", "1a", 0, 0, 0], ["Al", "1c", 0.5, 0.5, 0], ["N", "1b", 0, 0, 0.5]], "relaxed_in": "r²SCAN", "starting_structure": "a calculated one from the Alexandria database"}, "ground_state": {"method": "r²SCAN", "program": "dft", "energy_above_hull_meV_per_atom": 69}, "notes_on_the_results": {"notes": ["By their coarse meshes of k-points, the list's energies can be several meV off.", "The polarisation is averaged over about 0.1 eV, and is negative since it favours the minority spin.", "The pairs that N bridges at over 140° are Ti–N–Ti at 4.08 Å (180°).", "This is the lowest state found from eight collinear starts. The list's distances and energies, per Ti, are from rougher runs with fewer k-points, on the structure relaxed from parallel spins. With the two compared states relaxed and with the full k-points, the best other state of short period (spins opposed in none of the pairs at 4.08 Å and all at 4.87 Å) lies 52 meV per Ti higher. An order that turns over less often, as with two layers up and two down, or unevenly, as with one spin in four, lies closer to parallel spins, at +32 meV per Ti in the rougher runs, but isn't counted as the best other state. The list leaves out further states, from +96 up."]}}